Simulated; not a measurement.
{"formula": "Bi3In5S12", "space_group": "C2/m", "property": "elastic stiffness", "method": {"name": "r²SCAN, from the stresses under strains of about 1% with the atoms relaxed, at 0 K", "program": "dft", "known_error": "In our tests of r²SCAN on semiconductors and insulators without moments, the bulk modulus was typically 6% from the measured one (167 crystals), and the shear modulus 4%, mostly too high (57)."}, "notes": ["The constants are the independent ones, in Voigt's notation, with x along a and y in the plane of a and b.", "The first three moduli are a polycrystal's, as Hill's means of Reuss's and Voigt's bounds, and they give the sound speeds and the Debye temperature. The hydrostatic bulk modulus is a single crystal's, in the limit of zero pressure. The minimum conductivity is Cahill's estimate of what vibrations alone would carry in the same solid fully disordered, at high temperature, and isn't the crystal's.", "An elastically stable crystal can still have unstable vibrations.", "The values leave out spin–orbit coupling.", "The remaining notes are on the crystal's structure and ground state.", "With spin–orbit coupling a gap in r²SCAN is usually too narrow, so it needn't be nearer the real one than the gap without."], "caution": "The crystal's structure or ground state is in some doubt; see the notes after the results.", "values": {"bulk_modulus_GPa": 45.5, "shear_modulus_GPa": 23.0, "young_modulus_GPa": 59.0, "poisson_ratio": 0.28, "elastically_stable": true, "elastic_constants_GPa": {"C11": 60.9, "C12": 24.5, "C13": 29.3, "C22": 107, "C23": 34.7, "C33": 82.0, "C44": 27.0, "C55": 24.7, "C66": 15.8, "C15": -10.2, "C25": -2.0, "C35": 2.2, "C46": 0.4}, "density_g_per_cm3": 5.6, "hydrostatic_bulk_modulus_GPa": 43.5, "bulk_modulus_bounds_GPa": [43.5, 47.5], "shear_modulus_bounds_GPa": [21.7, 24.3], "universal_anisotropy_index": 0.68, "bulk_over_shear_modulus": 1.98, "young_moduli_along_x_y_z_GPa": [44.3, 89.7, 60.6], "linear_compressibilities_along_x_y_z_per_TPa": [12.7, 4.73, 5.51], "longitudinal_sound_speed_km_per_s": 3.69, "transverse_sound_speed_km_per_s": 2.03, "mean_sound_speed_km_per_s": 2.26, "debye_temperature_K": 235, "minimum_lattice_thermal_conductivity_W_per_m_K": 0.52}, "structure": {"cell": {"a": 33.42, "b": 3.893, "c": 14.465, "beta": 90.37}, "sites": [["Bi", "4i", 0.1344, 0, 0.4855], ["Bi", "4i", 0.3228, 0, 0.7698], ["Bi", "4i", 0.447, 0, 0.2903], ["In", "2a", 0, 0, 0], ["In", "2c", 0, 0, 0.5], ["In", "4i", 0.0699, 0, 0.22], ["In", "4i", 0.2179, 0, 0.9161], ["In", "4i", 0.3264, 0, 0.2799], ["In", "4i", 0.4022, 0, 0.0058], ["S", "4i", 0.0057, 0, 0.3186], ["S", "4i", 0.0621, 0, 0.9013], ["S", "4i", 0.1144, 0, 0.6816], ["S", "4i", 0.1251, 0, 0.1028], ["S", "4i", 0.1931, 0, 0.3483], ["S", "4i", 0.2217, 0, 0.7372], ["S", "4i", 0.2277, 0, 0.0902], ["S", "4i", 0.3185, 0, 0.459], ["S", "4i", 0.3376, 0, 0.1016], ["S", "4i", 0.397, 0, 0.6897], ["S", "4i", 0.4473, 0, 0.473], ["S", "4i", 0.4661, 0, 0.8947]], "relaxed_in": "r²SCAN", "starting_structure": "a calculated one from the Materials Project"}, "ground_state": {"method": "r²SCAN", "program": "dft", "energy_above_hull_meV_per_atom": 10, "magnetic_order": "none"}, "notes_on_the_results": {"notes": ["The remaining notes are on the crystal's structure and ground state.", "The crystal's relaxation began in space group P1 with 40 atoms in the primitive cell, and ended within 0.03 Å of the higher symmetry of space group C2/m.", "The ground state's band edges weren't searched for again with spin–orbit coupling, so its gap with that may be too wide.", "Spin–orbit coupling narrows the gap in r²SCAN little, if at all. In our tests on such compounds of Pb, Bi or Po, that gap was typically 20 to 30% narrower than HSE06's, which may itself be too wide."]}, "run_times": {"this_property": ["r²SCAN relaxation in a fixed cell for the elastic constants, 13 runs (40 atoms, 20 k-points): from 49 s (3 steps) to 2.5 min (7 steps) on 16 vCPUs, summing to 21 min."]}}